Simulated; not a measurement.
{"material": "TiAl(101) on KCl(001) (rock salt structure)", "family": "metal films on oxides and halides", "design": {"metal": "TiAl(101)", "substrate": "KCl(001)"}, "interface": "TiAl(101) on KCl(001) (rock salt structure)", "metal_structure": "L1₀", "model": "A clean film on a clean face, at 0 K. It is strained to a common cell with at least six of its atoms to a layer, and never to a smaller one or a multiple of that, even where the two lattices match, so it usually meets the face at many different sites. The work of adhesion is the work to part them, or twice the metal's surface energy if that is less. The contact angle follows from it by the Young–Dupré equation.", "method": "r²SCAN+rVV10 with PAW at 450 eV, in the DFT code. The learned potential PET-MAD searched for the face's reconstruction and the film's placing, and DFT relaxed the lowest that it found, with the ceramic's lower half held and the film's outer layers rigid. There is no dipole correction. Each material's crystal and surface energy, and an insulator's band edges, were calculated once beforehand, and aren't among this design's timed runs.", "check_against_measurements": {"summary": "The work of adhesion was compared with published wetting, mostly read at second hand (Harding 1970, Ogino 1973, Li 1992, Gladkikh 2015, and others). Nearly all is of liquid drops, whose works were divided by 0.78, the median ratio of the liquids' measured tensions to the calculated surface energies. On 46 pairs, changes were 0.73 J/m² off, against 0.84 for predicting none, but changes of substrate alone were no better than predicting none, and Fe, Co and Ni on silica came out about 1 J/m² too low. So the least change is supported only for a change of metal. A single contact angle, fitted to all pairs, does better, at 0.60. Pairs that reacted in the laboratory were left out, though some are allowed here, such as Ti on MgO. The angle was not scored, and the height and the barrier are unchecked. Three pairs that were found later, on Y₂O₃ and BaTiO₃, were missed by 0.4 to 0.6 J/m², and leave those figures nearly as they are. Only 16 of the listed crystals were compared, so the rest are unchecked, as are films of Sb, Bi and compounds.", "properties": {"work of adhesion": {"bar": "missed, with an error in a change of 0.73 J/m² where at most 0.45 was allowed, and 73% of signs right where 80% were needed", "least_change_taken_as_resolved": "0.8 J/m²"}}, "failed": {"a work of adhesion's change between two substrates": "an error in a change of 0.68 J/m², against a bar of 0.45 and 0.60 for predicting no change"}}, "known_limit": "The work to part is the strained film's, while the metal's surface energy is the unstrained one. The contact angle, the cap on the work of adhesion and any interface energy therefore mix the two, and may be biased where the strain changes the film's area by over 5%, as it does in this cell. The size of that bias wasn't calculated.", "warnings": ["To fit the cell, the film is strained by over 7% in one direction, far more than a thick film would hold. The work to part is that strained film's, while the metal's surface energy, which sets the contact angle and caps the work of adhesion, is the unstrained one.", "The film is perfectly ordered, and none of its elements is let gather at a face. Its contact angle is only formal."], "work_of_adhesion_J_per_m2": 0.31, "work_to_part_J_per_m2": 0.31, "work_to_part_before_sides_relax_J_per_m2": 0.61, "work_to_part_by_PET_MAD_J_per_m2": 0.18, "given_back_as_sides_relax_J_per_m2": {"film": 0.11, "ceramic": 0.19}, "contact_angle_degrees": 148, "metal_surface_energy_J_per_m2": 2.05, "ceramic_surface_energy_mean_of_both_faces_J_per_m2": 0.21, "first_layer_above_highest_ceramic_atom_angstrom": 2.41, "first_layer_to_nearest_ceramic_atom": {"Al–K": {"least_angstrom": 3.43, "mean_angstrom": 3.72, "film_atoms": 8, "film_atoms_near_the_least": 6, "near_means_within_angstrom": 0.35}, "Al–Cl": {"least_angstrom": 3.5, "mean_angstrom": 3.69, "film_atoms": 8, "film_atoms_near_the_least": 6, "near_means_within_angstrom": 0.35}, "Ti–K": {"least_angstrom": 3.51, "mean_angstrom": 3.84, "film_atoms": 8, "film_atoms_near_the_least": 4, "near_means_within_angstrom": 0.35}, "Ti–Cl": {"least_angstrom": 2.66, "mean_angstrom": 3.29, "film_atoms": 8, "film_atoms_near_the_least": 5, "near_means_within_angstrom": 0.35}}, "in_the_top_angstrom_of_a_cell_of_the_bare_face": "1 Cl and 1 K", "area_angstrom2": 116.6, "film_principal_strains": [0.0793, -0.0242], "angle_as_laid_between_film_shortest_in_plane_bond_and_face_shortest_repeat_degrees": 21.8, "k_mesh": [3, 2, 1], "electron_barrier_with_HSE06_edges_eV": 1.78, "ceramic_HSE06_gap_on_its_mesh_eV": 6.6, "barrier_range_over_the_middle_atoms_eV": 0.94, "barrier_definition": "The bulk's HSE06 conduction edge, lined up on the electrostatic potential at the slab's middle atoms, less the slab's r²SCAN+rVV10 Fermi level. The range is the span of those atoms' line-ups. That span is between single sites of a thin, relaxed slab, and isn't the mean's error. In 173 test designs the innermost atoms alone moved the mean by at most about 0.25 eV.", "bulk_HSE06_and_r2SCAN_edges_seconds_on_16_CPUs": 6, "crystals": ["TiAl is indexed in P4/mmm, with a = 2.806 Å, c = 4.057 Å, as DFT relaxed it. It started from the Materials Project's entry mp-1953, which PET-MAD relaxed first."], "structure_relaxed_by_PET_MAD": {"cell_angstrom": [[4.409, 8.818, 0.0], [-8.818, 8.818, 0.0], [0.0, 0.0, 27.613]], "elements": ["K", "K", "K", "K", "K", "K", "Cl", "Cl", "Cl", "Cl", "Cl", "Cl", "K", "K", "K", "K", "K", "K", "Cl", "Cl", "Cl", "Cl", "Cl", "Cl", "K", "K", "K", "K", "K", "K", "Cl", "Cl", "Cl", "Cl", "Cl", "Cl", "Ti", "Ti", "Ti", "Ti", "Ti", "Ti", "Ti", "Ti", "Al", "Al", "Al", "Al", "Al", "Al", "Al", "Al", "Ti", "Ti", "Ti", "Ti", "Ti", "Ti", "Ti", "Ti", "Al", "Al", "Al", "Al", "Al", "Al", "Al", "Al", "Ti", "Ti", "Ti", "Ti", "Ti", "Ti", "Ti", "Ti", "Al", "Al", "Al", "Al", "Al", "Al", "Al", "Al", "Ti", "Ti", "Ti", "Ti", "Ti", "Ti", "Ti", "Ti", "Al", "Al", "Al", "Al", "Al", "Al", "Al", "Al"], "positions_angstrom": [[-2.203, 6.613, 5.518], [-2.203, 11.022, 5.518], [-6.612, 6.613, 5.518], [-6.612, 11.022, 5.518], [2.206, 6.613, 5.518], [-2.203, 2.204, 5.518], [-4.409, 4.409, 5.5], [-4.409, 8.818, 5.5], [-4.409, 13.227, 5.5], [-8.818, 8.818, 5.5], [0.0, 4.409, 5.5], [0.0, 8.818, 5.5], [-4.409, 4.409, 8.635], [-4.409, 8.818, 8.635], [-4.409, 13.227, 8.635], [0.0, 0.0, 8.635], [0.0, 4.409, 8.635], [0.0, 8.818, 8.635], [-2.204, 6.613, 8.635], [-2.204, 11.022, 8.635], [-6.613, 6.613, 8.635], [-6.613, 11.022, 8.635], [2.204, 6.613, 8.635], [-2.204, 2.204, 8.635], [-2.204, 6.386, 11.894], [-2.133, 11.122, 12.013], [-2.067, 15.865, 11.929], [-6.842, 11.079, 11.894], [2.22, 6.537, 11.957], [2.157, 10.892, 11.907], [-4.548, 4.47, 12.456], [-4.368, 9.246, 12.872], [-3.982, 13.718, 12.514], [-0.086, 0.015, 11.522], [-0.099, 4.32, 11.536], [-0.162, 8.493, 12.424], [1.945, 12.168, 15.394], [4.148, 16.622, 15.078], [1.321, 17.662, 15.198], [-0.786, 13.264, 15.086], [-1.343, 18.719, 15.23], [-3.621, 14.288, 15.042], [-4.098, 19.869, 15.373], [-1.915, 24.284, 15.452], [2.316, 9.416, 15.216], [4.479, 13.856, 15.202], [1.744, 14.942, 15.282], [-0.502, 10.545, 15.283], [-1.128, 15.932, 15.332], [1.22, 20.415, 15.33], [-3.769, 17.085, 15.181], [-1.671, 21.486, 15.212], [0.585, 9.139, 17.48], [2.786, 13.527, 17.548], [0.041, 14.621, 17.511], [2.222, 19.023, 17.543], [-2.755, 15.703, 17.529], [-0.52, 20.119, 17.505], [-5.465, 16.846, 17.541], [-3.277, 21.266, 17.539], [3.05, 10.789, 17.54], [5.193, 15.229, 17.512], [2.519, 16.309, 17.471], [0.252, 11.905, 17.513], [-0.258, 17.384, 17.494], [-2.443, 12.991, 17.468], [-2.981, 18.482, 17.508], [-0.752, 22.882, 17.495], [1.38, 10.574, 19.805], [3.585, 14.983, 19.805], [0.829, 16.085, 19.805], [-1.375, 11.676, 19.805], [-1.926, 17.187, 19.805], [0.278, 21.596, 19.805], [-4.682, 18.289, 19.805], [-2.478, 22.698, 19.805], [3.86, 12.227, 19.805], [6.065, 16.636, 19.805], [3.309, 17.738, 19.805], [1.105, 13.329, 19.805], [0.554, 18.84, 19.805], [-1.651, 14.431, 19.805], [-2.202, 19.942, 19.805], [-4.406, 15.534, 19.805], [2.094, 12.0, 22.113], [4.298, 16.409, 22.113], [1.542, 17.512, 22.113], [-0.662, 13.103, 22.113], [-1.213, 18.614, 22.113], [-3.418, 14.205, 22.113], [-3.969, 19.716, 22.113], [-1.764, 24.125, 22.113], [2.369, 9.245, 22.113], [4.574, 13.654, 22.113], [1.818, 14.756, 22.113], [-0.386, 10.347, 22.113], [-0.938, 15.858, 22.113], [1.267, 20.267, 22.113], [-3.693, 16.96, 22.113], [-1.489, 21.369, 22.113]]}, "structure_relaxed_by_DFT": {"cell_angstrom": [[4.409, 8.818, 0.0], [-8.818, 8.818, 0.0], [0.0, 0.0, 27.613]], "elements": ["K", "K", "K", "K", "K", "K", "Cl", "Cl", "Cl", "Cl", "Cl", "Cl", "K", "K", "K", "K", "K", "K", "Cl", "Cl", "Cl", "Cl", "Cl", "Cl", "K", "K", "K", "K", "K", "K", "Cl", "Cl", "Cl", "Cl", "Cl", "Cl", "Ti", "Ti", "Ti", "Ti", "Ti", "Ti", "Ti", "Ti", "Al", "Al", "Al", "Al", "Al", "Al", "Al", "Al", "Ti", "Ti", "Ti", "Ti", "Ti", "Ti", "Ti", "Ti", "Al", "Al", "Al", "Al", "Al", "Al", "Al", "Al", "Ti", "Ti", "Ti", "Ti", "Ti", "Ti", "Ti", "Ti", "Al", "Al", "Al", "Al", "Al", "Al", "Al", "Al", "Ti", "Ti", "Ti", "Ti", "Ti", "Ti", "Ti", "Ti", "Al", "Al", "Al", "Al", "Al", "Al", "Al", "Al"], "positions_angstrom": [[-2.203, 6.613, 5.518], [-2.203, 11.022, 5.518], [-6.612, 6.613, 5.518], [-6.612, 11.022, 5.518], [2.206, 6.613, 5.518], [-2.203, 2.204, 5.518], [-4.409, 4.409, 5.5], [-4.409, 8.818, 5.5], [-4.409, 13.227, 5.5], [-8.818, 8.818, 5.5], [0.0, 4.409, 5.5], [0.0, 8.818, 5.5], [-4.409, 4.409, 8.635], [-4.409, 8.818, 8.635], [-4.409, 13.227, 8.635], [0.0, 0.0, 8.635], [0.0, 4.409, 8.635], [0.0, 8.818, 8.635], [-2.204, 6.613, 8.635], [-2.204, 11.022, 8.635], [-6.613, 6.613, 8.635], [-6.613, 11.022, 8.635], [2.204, 6.613, 8.635], [-2.204, 2.204, 8.635], [-2.238, 6.44, 11.871], [-2.144, 11.167, 11.975], [-2.072, 15.886, 11.898], [-6.81, 11.149, 11.862], [2.208, 6.604, 11.945], [2.159, 10.962, 11.92], [-4.601, 4.551, 12.341], [-4.349, 9.262, 12.819], [-4.015, 13.734, 12.438], [-0.063, 0.077, 11.529], [-0.085, 4.404, 11.541], [-0.193, 8.573, 12.37], [1.971, 12.155, 15.413], [4.167, 16.633, 15.067], [1.319, 17.649, 15.171], [-0.745, 13.281, 15.044], [-1.33, 18.724, 15.226], [-3.621, 14.277, 15.017], [-4.073, 19.86, 15.36], [-1.91, 24.281, 15.44], [2.341, 9.41, 15.212], [4.489, 13.847, 15.202], [1.788, 14.925, 15.267], [-0.457, 10.568, 15.282], [-1.128, 15.944, 15.319], [1.264, 20.414, 15.319], [-3.766, 17.088, 15.19], [-1.666, 21.493, 15.213], [0.589, 9.15, 17.467], [2.782, 13.539, 17.553], [0.044, 14.636, 17.493], [2.23, 19.025, 17.531], [-2.749, 15.711, 17.518], [-0.506, 20.128, 17.488], [-5.468, 16.85, 17.536], [-3.279, 21.267, 17.527], [3.058, 10.786, 17.533], [5.189, 15.224, 17.5], [2.525, 16.306, 17.454], [0.244, 11.909, 17.505], [-0.263, 17.384, 17.478], [-2.427, 12.992, 17.447], [-2.977, 18.482, 17.5], [-0.748, 22.882, 17.479], [1.373, 10.547, 19.781], [3.577, 14.956, 19.781], [0.822, 16.058, 19.781], [-1.383, 11.649, 19.781], [-1.934, 17.16, 19.781], [0.27, 21.57, 19.781], [-4.69, 18.263, 19.781], [-2.485, 22.672, 19.781], [3.853, 12.2, 19.781], [6.057, 16.609, 19.781], [3.302, 17.712, 19.781], [1.097, 13.303, 19.781], [0.546, 18.814, 19.781], [-1.658, 14.405, 19.781], [-2.21, 19.916, 19.781], [-4.414, 15.507, 19.781], [2.086, 11.974, 22.089], [4.29, 16.383, 22.089], [1.535, 17.485, 22.089], [-0.67, 13.076, 22.089], [-1.221, 18.587, 22.089], [-3.425, 14.178, 22.089], [-3.976, 19.69, 22.089], [-1.772, 24.098, 22.089], [2.362, 9.218, 22.089], [4.566, 13.627, 22.089], [1.81, 14.73, 22.089], [-0.394, 10.321, 22.089], [-0.945, 15.832, 22.089], [1.259, 20.241, 22.089], [-3.701, 16.934, 22.089], [-1.496, 21.343, 22.089]]}, "notes_on_the_results": {"warnings": ["The ceramic's top, from which the height is taken, is at its highest Cl, and 1.05 Å above the bare face's. Of the atoms in its outer 1 Å, 4 of 6 Cl have risen by 0.57 to 1.05 Å, 6 of 6 K have risen by 0.11 to 0.23 Å and 2 of 6 Cl have sunk by 0.23 to 0.24 Å."]}, "run_times": ["search of a film's placings with PET-MAD (100 atoms): 55 s on 16 vCPUs (Intel Xeon).", "r²SCAN+rVV10 relaxation of a slab, 5 runs (36 to 100 atoms): 27 to 223 s each on 16 vCPUs (AMD EPYC).", "r²SCAN+rVV10 levels of a slab (100 atoms): 28 s on 16 vCPUs (AMD EPYC)."]}